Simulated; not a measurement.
{"formula": "Mg4FeO5", "space_group": "P-1", "property": "electronic permittivity and Born charges", "method": {"name": "HSE06 perturbation theory, with the ions held, on the structure from r²SCAN+U (U = 2.5 eV on Fe), in its magnetic order", "program": "dft", "known_error": "In our tests of HSE06 on 15 magnetic insulators, beside four in which it gave no value or didn't finish, the electronic permittivity was typically 6% from the measured one, and no crystal's mean error was much over 10%, except in two compounds of Eu, whose values were 20 and 51% too high."}, "notes": ["The indices and the reflectance, at normal incidence, hold well below the gap and above the vibrations, and the polarisability is by Clausius and Mossotti's relation. A single permittivity is a mean over directions, and the single index and the reflectance follow from the mean electronic permittivity. The principal indices are listed lowest first, and the birefringence is their spread.", "Tensors have x along a and y in the plane of a and b, and a Born tensor is that of the atom at its site's listed position, with a row for each direction of the field. An element's sites are numbered in the structure's order.", "The structure's stability wasn't tested in HSE06.", "The remaining notes are on the crystal's structure and ground state.", "In our tests on oxides, the gap in r²SCAN with a U missed measured ones by 0.5 eV on average, and was about as often too wide as too narrow.", "r²SCAN+U can choose the wrong magnetic order, or give one to a crystal that really has none.", "With a U, an order of the d orbitals can distort a crystal far more than it really does."], "caution": "The crystal's structure or ground state is in some doubt; see the notes after the results.", "values": {"electronic_permittivity": 3.29, "refractive_index": 1.81, "principal_refractive_indices": [1.807, 1.813, 1.822], "birefringence": 0.014, "reflectance_below_the_gap": 0.084, "electronic_polarisability_Å3_per_formula_unit": 9.81, "electronic_permittivity_tensor": [[3.31, -0.01, -0.01], [-0.01, 3.28, -0.01], [-0.01, -0.01, 3.28]], "born_charges_e": [{"site": "Mg1", "mean": 2.05, "tensor": [[2.01, 0.01, 0], [0.01, 1.95, 0.04], [0, 0.03, 2.18]]}, {"site": "Mg2", "mean": 2.06, "tensor": [[2.02, 0, 0], [0, 2.19, -0.02], [0, -0.03, 1.97]]}, {"site": "Fe", "mean": 2.09, "tensor": [[2.28, -0.23, -0.1], [-0.21, 2.07, 0.06], [-0.09, 0.07, 1.93]]}, {"site": "O1", "mean": -2.05, "tensor": [[-2.0, -0.01, 0], [-0.01, -2.03, -0.08], [0, 0.05, -2.11]]}, {"site": "O2", "mean": -2.04, "tensor": [[-1.9, 0.04, 0.02], [0.03, -1.98, 0.15], [0.01, 0.12, -2.23]]}, {"site": "O3", "mean": -2.09, "tensor": [[-2.26, 0.07, 0.02], [0.06, -2.18, -0.14], [0.03, -0.18, -1.83]]}]}, "structure": {"cell": {"a": 2.98, "b": 5.162, "c": 6.727, "alpha": 98, "beta": 102.54, "gamma": 105.88}, "sites": [["Mg", "2i", 0.2003, 0.799, 0.6006], ["Mg", "2i", 0.41, 0.6056, 0.2027], ["Fe", "1a", 0, 0, 0], ["O", "1h", 0.5, 0.5, 0.5], ["O", "2i", 0.1038, 0.8991, 0.3065], ["O", "2i", 0.2764, 0.6898, 0.8965]], "relaxed_in": "r²SCAN+U (U = 2.5 eV on Fe)", "starting_structure": "a calculated one from the Materials Project"}, "ground_state": {"method": "r²SCAN+U", "program": "dft", "energy_above_hull_meV_per_atom": 10, "magnetic_order": "antiferromagnetic"}, "notes_on_the_results": {"notes": ["The remaining notes are on the crystal's structure and ground state.", "The crystal's relaxation began in space group C2/m with 10 atoms in the primitive cell, and didn't keep that symmetry.", "The lowest calculated mixture of competing phases rests on the fitted energy of Fe, with which that metal's compounds are usually off by 0.1 eV for each of its atoms, and seldom by over 0.3. Alloys and other metal-rich compounds of Fe are left out in r²SCAN+U, and one of them might lower the mixture."]}, "run_times": {"this_property": ["HSE06 single point (20 atoms, 18 k-points, spin-polarised): 3.0 min on 16 vCPUs (Intel Xeon).", "HSE06 DFPT permittivity and Born charges with their ground state (20 atoms, 18 k-points, further k-points of its own for the field's response, spin-polarised): 5.8 min on 16 vCPUs (Intel Xeon).", "Together these used 2.4 vCPU-hours."]}}